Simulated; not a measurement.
{"formula": "BaHg2O2Cl2", "space_group": "P4/mbm", "property": "band gap", "method": {"name": "HSE06, without phonons or spin–orbit coupling, but for the values that name the coupling", "program": "dft", "known_error": "In our tests on 150 semiconductors to which it gave 1 to 4 eV, HSE06 missed the measured gap by 0.3 eV on average, and was up to about 1 eV too narrow in ionic ones."}, "notes": ["The change that spin–orbit coupling makes to the gap is from HSE06 made self-consistent with it."], "structure": {"cell": {"a": 11.906, "c": 4.343}, "sites": [["Ba", "4g", 0.1361, 0.6361, 0], ["Hg", "8j", 0.078, 0.1727, 0.5], ["O", "8j", 0.086, 0.7714, 0.5], ["Cl", "2a", 0, 0, 0], ["Cl", "2c", 0, 0.5, 0.5], ["Cl", "4g", 0.329, 0.829, 0]], "relaxed_in": "r²SCAN", "starting_structure": "a calculated one from the Materials Project"}, "values": {"band_gap_eV": 3.03, "gap_type": "indirect", "valence_top_at": "M", "conduction_bottom_at": "Γ", "least_direct_gap_eV": 3.12, "least_direct_gap_at": "Γ", "band_gap_with_spin_orbit_eV": 2.98, "gap_type_with_spin_orbit": "direct, or nearly so", "least_direct_gap_with_spin_orbit_eV": 2.98}, "ground_state": {"method": "r²SCAN", "program": "dft", "energy_above_hull_meV_per_atom": 0, "band_gap_eV": 2.15, "band_gap_with_spin_orbit_eV": 2.09, "magnetic_order": "none"}, "run_times": {"this_property": ["HSE06 single point with band energies (28 atoms, 20 k-points, bands at 4 k-points): 35 s on 32 vCPUs (AMD EPYC).", "HSE06 single point with band energies (28 atoms, 6 k-points, bands at 1 k-point): 19 s on 16 vCPUs (AMD EPYC).", "HSE06+SOC single point with band energies (28 atoms, 6 k-points, bands at 1 k-point): 78 s on 32 vCPUs (AMD EPYC).", "Together these used 65 vCPU-minutes."]}}